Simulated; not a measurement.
{"subject": "A step of wet etching: the Ge–Ge bond of Ge(OH)₃–GeH₃, attacked in water by peracetic acid, as an oxidant, with 3 further water molecules", "context": "The cluster is a free molecule that stands for one site of germanium, with no lattice to hold it. The etchant is met in mixtures of HF, H₂O₂ and acetic acid. Clusters and etchants are crossed systematically, so this needn't be a workable etch, and one step's rate isn't a film's etch rate.", "cluster_smiles": "[OH][Ge:1]([OH])([OH])[GeH3:2]", "etchant_smiles": "[OH:3][O:4]C(C)=O", "numbered_atoms": "1 is the centre, 2 leaves it, and 3 or an atom like it attacks, and parts from 4. Protons on N, O, S and halogens are free to move, so the names are of the starting forms.", "total_charge": 0, "method": {"search": "A learned potential (OrbMol-v2), with a correction for the solvent that we fitted to DFT, searched at random for the complexes, intermediates and saddles, with protons passing directly or by way of the other molecules. It kept only paths on which the named etchant breaks the named bond, though a water may bind the centre too, and which leave the cluster's other bonds whole. So an attack by another of the molecules, on another bond or on a capping group may be faster. Most of that search ran on a quicker network that we taught to copy the potential, which then refined the lowest. All structures are closed shells, so no path by way of radicals, or of the solid's own electrons and holes, was searched.", "structures_and_vibrations": "B3LYP-D4 in PySCF, in a C-PCM continuum of water with SMD's radii (but at least 2 Å for metals), then converged the lowest candidates, followed each saddle downhill to both its ends by relaxations in short steps, and gave the vibrations, by differences of its forces. Its basis is def2-SVP on H to F, and def2-TZVP on heavier atoms without the main groups' f functions, with diffuse functions on N, chalcogens and halogens. Every structure, vibration and energy here is from DFT or beyond. ", "energies": "Final energies are single points by PySCF, in the def2-TZVPD basis with density fitting, in SMD's continuum of water at 25 °C, with SMD18's radii for Br and I and at least 2 Å for each metal. Elements past Kr have def2's scalar-relativistic core potentials, and there is no other relativity, no spin–orbit coupling and no counterpoise correction. The second continuum is C-PCM, with 1.2 times the van der Waals radii (1.32 Å for H, and at least 2.4 Å for metals) and no surface tensions. The values in a vacuum are on the same structures. There most ions with two or more negative charges don't bind their last electrons, which only the basis holds in. CCSD(T) is a composite estimate of its basis limit in a vacuum, with ωB97M-V's solvation energy added: Hartree–Fock in quadruple zeta, MP2's correlation extrapolated from triple and quadruple zeta (both by PySCF), and Psi4's DLPNO-CCSD(T) less its local MP2 in triple zeta, with its normal cut-offs, but for a tight one on pairs and looser ones on triples. The bases are jun-cc-pV(n+d)Z for H, B to F and Al to Cl, cc-pwCVnZ for the d block, and aug-cc-pwCVnZ less its highest diffuse shell for the heavier p block, with core potentials from Cu on. The d block's outer cores and the heavier p block's d shells are correlated, and other cores are frozen. On 14 small reactions of ours, the local approximation was 0.014 eV (0.6% of their mean size) from canonical CCSD(T) on average, and at most 0.04 eV (3%), and bound every complex a little too weakly.", "charges_and_bond_orders": "Charges, Wiberg's bond orders (both in intrinsic atomic orbitals) and frontier levels are ωB97M-V's in SMD. Atoms are numbered by their lines in that point's own structure, and angles are in degrees.", "free_energies": "A free energy adds to each method's energy the zero-point and thermal terms of a rigid rotor and harmonic oscillator, with Grimme's free-rotor entropy for soft modes, at 1 mol/L. Each state is the lowest arrangement that was found for it, with no symmetry number or entropy of conformers, so values are for one bond. Changes of conformer and of hydrogen bonds, the moves of protons away from an intermediate's centre or within the reactants' and products' complexes, and a metal's uptake of water are all taken to be fast.", "barriers_and_rates": "The barrier is the largest rise in free energy along the path, from the separate reactants, their complex, or any intermediate that is reached before that rise's top. B3LYP-D4, with estimated thermal terms, judges which minima off the path are so reached. But where such a minimum seemed deep enough to raise the barrier, and its way in lay within about 30 kJ/mol of that top, ωB97M-V at 25 °C settles it for all methods. Every method's barrier is along the path that is lowest by ωB97M-V, which needn't be its own lowest. Rates are Eyring's, with no tunnelling or recrossing. The continuum is that of pure water at 25 °C at every temperature, which is a rough stand-in for a hot or concentrated bath, and its own entropy is counted in the energy. Bringing molecules together costs a gas's entropy here, so a barrier from the separate reactants probably grows too fast with temperature, by roughly 15 kJ/mol in 100 K, and these rates give no reliable activation energy."}, "known_errors": "These calculations missed their check against measurements, in every method. On 31 measured rates of molecules in water, ωB97M-V's barriers are 13 kJ/mol (17%) off on average, which is over a hundredfold in rate. It orders 49 of 53 clearly different pairs of molecules' rates rightly, but its differences are about as far off as the measured ones are large. Against 19 etch rates of Si, Ge and their compounds, each taken as one site's barrier, it's 27 kJ/mol (30%) off, and orders only 16 of 21 clear pairs rightly, so it doesn't predict selectivities. Its 22 activation energies are 30 kJ/mol (51%) too low on average. No molecule tested an oxidation, fluoride's attack on Si, or any bond of Si or Ge but Si–O, and nothing tested HfO₂, ZrO₂, a low-k film or any III–V compound but AlN. For bonds of Ge, ωB97M-V rightly makes SiGe slower than Si in TMAH, but with a barrier 40 kJ/mol (46%) too high. That of Ge in H₂O₂ is 57 (83%) too high, which wrongly makes it slower than Si there, though it really etches far faster. In our oxidations by peroxides, ωB97M-V is on average 14 kJ/mol (about 12% of the barrier) above CCSD(T) at 100 highest saddles whose O–O is over 1.7 Å, by up to 49, but on average level with it at 292 shorter ones. So a barrier with a long O–O is probably too high, and its choice between two mechanisms with unlike O–O lengths is unreliable. The products' complex is the lowest oxidised form that was found, which may lie further steps beyond the last saddle. In our own tests, three new searches in place of the one, with an earlier and less thorough way of following them up, moved 102 barriers by 4 kJ/mol (6%) on average, 13 of them by over 10, and by at most 26. Converging and vibrating the structures again in a triple-zeta basis on every atom moved 21 smaller cases' barriers by 1.2 kJ/mol (1.4%) on average, and by at most 4. The forces leave out the grid's response. Adding it, on a finer grid, moved 34 structures' free energies by 0.3 kJ/mol on average (0.4% of a typical barrier), and by at most 3.", "separate_reactants": {"about": "The zero of every level is the cluster alone at 1 mol/L, and the etchant together with its waters at 1 mol/L, each in the continuum.", "cluster": {"centre": "Ge2", "centre's_charge": 1.37, "centre's_neighbours": [{"atoms": "Ge2–Ge5", "group": "GeH₃, which leaves", "length_ang": 2.442, "bond_order": 0.9, "charge": 0.26}, {"atoms": "Ge2–O1", "group": "OH", "length_ang": 1.804, "bond_order": 0.75, "charge": -0.89, "hydrogen_bonds_accepted": 0, "angle_from_the_leaving_atom": 117}, {"atoms": "Ge2–O3", "group": "OH", "length_ang": 1.799, "bond_order": 0.76, "charge": -0.88, "hydrogen_bonds_accepted": 0, "angle_from_the_leaving_atom": 117}, {"atoms": "Ge2–O4", "group": "OH", "length_ang": 1.813, "bond_order": 0.73, "charge": -0.89, "hydrogen_bonds_accepted": 0, "angle_from_the_leaving_atom": 114}], "highest_filled_eV": -9.989, "lowest_empty_eV": 0.733}, "etchant_with_its_waters": {"molecules": "C₂H₄O₃ + 3 H₂O", "highest_filled_eV": -11.032}}, "mechanism": "oxidation in several steps", "lowest_path_found": [{"point": "the reactants' complex", "molecules": "Ge₂H₆O₃ + C₂H₄O₃ + 3 H₂O", "free_energy_at_25_C_kJ_per_mol": {"ωB97M-V": 18.6, "PBE0-D3(BJ)": 16.9, "r²SCAN-D4": 16.7, "LC-ωPBE-D3(BJ)": 20.0, "ωB97M-V in C-PCM": 20.2}, "energy_without_thermal_terms_by_ωB97M-V_kJ_per_mol": -46.6, "centre": "Ge2", "centre's_charge": 1.33, "centre's_neighbours": [{"atoms": "Ge2–Ge5", "group": "GeH₃, which leaves", "length_ang": 2.437, "bond_order": 0.92, "charge": 0.29}, {"atoms": "Ge2–O1", "group": "OH", "length_ang": 1.811, "bond_order": 0.74, "charge": -0.84, "hydrogen_bonds_accepted": 1, "angle_from_the_leaving_atom": 110}, {"atoms": "Ge2–O3", "group": "OH", "length_ang": 1.822, "bond_order": 0.71, "charge": -0.84, "hydrogen_bonds_accepted": 1, "angle_from_the_leaving_atom": 115}, {"atoms": "Ge2–O4", "group": "OH", "length_ang": 1.789, "bond_order": 0.79, "charge": -0.89, "hydrogen_bonds_accepted": 0, "angle_from_the_leaving_atom": 115}]}, {"point": "saddle 1", "what": "Between the two ends of its descents, Ge2–O6 forms.", "unstable_mode_per_cm": "49i", "that_mode_mostly_changes": ["Ge2–O6"], "free_energy_at_25_C_kJ_per_mol": {"ωB97M-V": 76.7, "PBE0-D3(BJ)": 73.0, "r²SCAN-D4": 65.3, "LC-ωPBE-D3(BJ)": 78.4, "ωB97M-V in C-PCM": 72.7}, "energy_without_thermal_terms_by_ωB97M-V_kJ_per_mol": 9.0, "centre": "Ge2", "centre's_charge": 1.33, "centre's_neighbours": [{"atoms": "Ge2–Ge5", "group": "GeH₃, which leaves", "length_ang": 2.435, "bond_order": 0.91, "charge": 0.28}, {"atoms": "Ge2–O1", "group": "OH", "length_ang": 1.843, "bond_order": 0.65, "charge": -0.82, "hydrogen_bonds_accepted": 1, "angle_from_the_leaving_atom": 117}, {"atoms": "Ge2–O3", "group": "OH", "length_ang": 1.822, "bond_order": 0.73, "charge": -0.9, "hydrogen_bonds_accepted": 0, "angle_from_the_leaving_atom": 105}, {"atoms": "Ge2–O4", "group": "OH", "length_ang": 1.803, "bond_order": 0.75, "charge": -0.89, "hydrogen_bonds_accepted": 0, "angle_from_the_leaving_atom": 123}, {"atoms": "Ge2–O6", "group": "O(O)", "length_ang": 2.633, "bond_order": 0.13, "charge": -0.56, "hydrogen_bonds_accepted": 1, "angle_from_the_leaving_atom": 85}]}, {"point": "intermediate 1", "what": "an adduct", "molecules": "Ge₂C₂H₉O₆⁻ + H₃O⁺ + 2 H₂O", "free_energy_at_25_C_kJ_per_mol": {"ωB97M-V": 66.7, "PBE0-D3(BJ)": 62.5, "r²SCAN-D4": 51.7, "LC-ωPBE-D3(BJ)": 69.7, "ωB97M-V in C-PCM": 69.8}, "energy_without_thermal_terms_by_ωB97M-V_kJ_per_mol": -1.9, "centre": "Ge2", "centre's_charge": 1.33, "centre's_neighbours": [{"atoms": "Ge2–Ge5", "group": "GeH₃, which leaves", "length_ang": 2.447, "bond_order": 0.88, "charge": 0.24}, {"atoms": "Ge2–O1", "group": "OH", "length_ang": 1.852, "bond_order": 0.64, "charge": -0.82, "hydrogen_bonds_accepted": 1, "angle_from_the_leaving_atom": 120}, {"atoms": "Ge2–O3", "group": "OH", "length_ang": 1.896, "bond_order": 0.58, "charge": -0.88, "hydrogen_bonds_accepted": 1, "angle_from_the_leaving_atom": 95}, {"atoms": "Ge2–O4", "group": "OH", "length_ang": 1.818, "bond_order": 0.73, "charge": -0.88, "hydrogen_bonds_accepted": 0, "angle_from_the_leaving_atom": 129}, {"atoms": "Ge2–O6", "group": "O(O)", "length_ang": 2.081, "bond_order": 0.4, "charge": -0.56, "hydrogen_bonds_accepted": 0, "angle_from_the_leaving_atom": 83}]}, {"point": "saddle 2", "what": "Between the two ends of its descents, Ge5–O6 forms, Ge2–Ge5 breaks and O6–O7 breaks.", "unstable_mode_per_cm": "483i", "that_mode_mostly_changes": ["O6–O7", "Ge5–O6"], "free_energy_at_25_C_kJ_per_mol": {"ωB97M-V": 120.5, "PBE0-D3(BJ)": 99.2, "r²SCAN-D4": 60.2, "LC-ωPBE-D3(BJ)": 142.4, "ωB97M-V in C-PCM": 127.3}, "energy_without_thermal_terms_by_ωB97M-V_kJ_per_mol": 50.1, "centre": "Ge2", "centre's_charge": 1.43, "centre's_neighbours": [{"atoms": "Ge2–Ge5", "group": "GeH₃(O), which leaves", "length_ang": 2.576, "bond_order": 0.63, "charge": 0.28}, {"atoms": "Ge2–O1", "group": "OH", "length_ang": 1.851, "bond_order": 0.64, "charge": -0.82, "hydrogen_bonds_accepted": 1, "angle_from_the_leaving_atom": 135}, {"atoms": "Ge2–O3", "group": "OH", "length_ang": 1.863, "bond_order": 0.61, "charge": -0.86, "hydrogen_bonds_accepted": 1, "angle_from_the_leaving_atom": 97}, {"atoms": "Ge2–O4", "group": "OH", "length_ang": 1.798, "bond_order": 0.76, "charge": -0.9, "hydrogen_bonds_accepted": 0, "angle_from_the_leaving_atom": 115}, {"atoms": "Ge2–O6", "group": "O(Ge)(O)", "length_ang": 1.924, "bond_order": 0.55, "charge": -0.53, "hydrogen_bonds_accepted": 1, "angle_from_the_leaving_atom": 65}], "other_changing_bonds": [{"atoms": "Ge5–O6", "length_ang": 2.494, "bond_order": 0.23}, {"atoms": "O6–O7", "length_ang": 1.697, "bond_order": 0.65}]}, {"point": "the products' complex", "molecules": "Ge₂H₆O₄ + C₂H₄O₂ + 3 H₂O", "free_energy_at_25_C_kJ_per_mol": {"ωB97M-V": -353.7, "PBE0-D3(BJ)": -343.8, "r²SCAN-D4": -347.8, "LC-ωPBE-D3(BJ)": -356.1, "ωB97M-V in C-PCM": -351.8}, "energy_without_thermal_terms_by_ωB97M-V_kJ_per_mol": -423.9, "centre": "Ge2", "centre's_charge": 1.77, "centre's_neighbours": [{"atoms": "Ge2–Ge5", "group": "GeH₃(O), which leaves", "length_ang": 3.268, "bond_order": 0, "charge": 0.82}, {"atoms": "Ge2–O1", "group": "OH", "length_ang": 1.776, "bond_order": 0.78, "charge": -0.87, "hydrogen_bonds_accepted": 0}, {"atoms": "Ge2–O3", "group": "OH", "length_ang": 1.778, "bond_order": 0.77, "charge": -0.89, "hydrogen_bonds_accepted": 0}, {"atoms": "Ge2–O4", "group": "OH", "length_ang": 1.764, "bond_order": 0.81, "charge": -0.89, "hydrogen_bonds_accepted": 0}, {"atoms": "Ge2–O6", "group": "O(Ge)", "length_ang": 1.772, "bond_order": 0.75, "charge": -0.92, "hydrogen_bonds_accepted": 1}]}], "barrier": {"at_25_C_kJ_per_mol": {"ωB97M-V": 120.5, "PBE0-D3(BJ)": 99.2, "r²SCAN-D4": 65.3, "LC-ωPBE-D3(BJ)": 142.4, "ωB97M-V in C-PCM": 127.3}, "range_over_the_methods_kJ_per_mol": 77.1, "that_range_as_percent_of_ωB97M-V's_barrier": 64, "by_ωB97M-V_it_runs": "from the separate reactants to saddle 2", "its_parts_by_ωB97M-V_kJ_per_mol": {"energy_in_a_vacuum": 34.0, "the_continuum": 16.1, "zero_point_energy": 9.0, "thermal_enthalpy": -5.4, "minus_T_times_entropy": 66.8}, "the_same_rise_by_the_structures'_B3LYP-D4_kJ_per_mol": 90.7}, "rates": [{"celsius": 25, "barrier_by_ωB97M-V_kJ_per_mol": 120.5, "log10_of_the_rate_per_second_with_1_mol_per_L_of_etchant": {"ωB97M-V": -8.3, "PBE0-D3(BJ)": -4.6, "r²SCAN-D4": 1.4, "LC-ωPBE-D3(BJ)": -12.2, "ωB97M-V in C-PCM": -9.5}, "log10_of_the_dilute_rate_constant_from_the_separate_reactants_by_ωB97M-V_L_per_mol_s": -8.3}, {"celsius": 80, "barrier_by_ωB97M-V_kJ_per_mol": 132.7, "log10_of_the_rate_per_second_with_1_mol_per_L_of_etchant": {"ωB97M-V": -6.8, "PBE0-D3(BJ)": -3.6, "r²SCAN-D4": 1.4, "LC-ωPBE-D3(BJ)": -10.0, "ωB97M-V in C-PCM": -7.8}}], "net_reaction": {"about": "That bond's reaction with the neutral reagent, between separate molecules in the continuum with no explicit water, each at 1 mol/L but for water, which is pure. The path's own products may differ from these, as by taking up water. Against eight measured equilibria, ωB97M-V's net reactions are 28 kJ/mol (109%) too favourable for the four in which HF replaces a borate's OH, and 6 (47%) off on average for the rest.", "smiles": "CC(=O)OO + [OH][Ge]([OH])([OH])[GeH3] >> CC(=O)O + [OH][Ge]([OH])([OH])[O][GeH3]", "free_energy_at_25_C_kJ_per_mol": {"ωB97M-V": -367.4, "PBE0-D3(BJ)": -349.6, "r²SCAN-D4": -352.5, "LC-ωPBE-D3(BJ)": -369.4, "CCSD(T)": -373.3, "ωB97M-V in C-PCM": -369.0}, "energy_without_thermal_terms_by_ωB97M-V_kJ_per_mol": -373.1}, "other_saddles_or_held_points": {"about": "These are the structures' own B3LYP-D4 energies, with no thermal terms, above the reactants' complex. None is on the paths above.", "list": [{"between": ["the reactants' complex", "an adduct"], "is_a_saddle": true, "energy_kJ_per_mol": 63.6, "changing_bonds_ang": ["Ge–O 2.88"]}, {"between": ["the products' complex", "an adduct"], "is_a_saddle": true, "energy_kJ_per_mol": 73.7, "changing_bonds_ang": ["Ge–Ge 2.58", "O–H 1.03", "Ge–O 2.43", "O–O 1.73", "O–H 1.52"]}, {"between": ["the reactants' complex", "the products' complex"], "is_a_saddle": true, "energy_kJ_per_mol": 93.7, "changing_bonds_ang": ["Ge–Ge 2.60", "Ge–O 2.12", "Ge–O 2.62", "O–O 1.75"]}]}, "starts_in_the_search": 7030, "series": ["Ge–GeH₃, with OH or GeH₃ on the centre, in which what changes is the number of GeH₃ groups on the centre", "Ge–GeH₃, with H or OH on the centre, in which what changes is the number of OH groups on the centre", "Ge–GeH₃, with OH or F on the centre, in which what changes is the number of F groups on the centre", "M(OH)₃–M′H₃, in which what changes is the elements M and M′", "Ge(OH)₃–GeH₃ with each etchant"], "structures_ang": {"the separate cluster": ["O -0.567 -2.142 0.263", "Ge 0.351 -0.594 0.139", "O 1.337 -0.820 1.627", "O 1.568 -0.811 -1.187", "Ge -0.968 1.454 -0.036", "H -1.269 -2.207 -0.403", "H 1.903 -0.053 1.808", "H 1.298 -0.361 -2.004", "H -2.002 1.441 1.099", "H -1.651 1.455 -1.410", "H -0.002 2.638 0.104"], "the reactants' complex": ["O -0.899 -1.323 0.180", "Ge 0.564 -1.047 -0.852", "O 1.651 -2.482 -0.571", "O 1.558 0.249 -0.123", "Ge -0.090 -0.670 -3.169", "O -2.912 0.232 -0.337", "O -2.191 1.209 -1.092", "C -1.592 2.150 -0.327", "C -0.810 3.098 -1.181", "O -1.672 2.171 0.884", "O 2.029 -2.962 2.118", "O 0.593 1.253 2.275", "O -0.152 -1.388 2.767", "H -0.680 -1.377 1.155", "H 1.360 -3.270 -1.059", "H 1.227 0.581 0.746", "H 0.813 -1.534 -4.061", "H 0.102 0.821 -3.472", "H -1.560 -1.085 -3.309", "H -2.169 -0.424 -0.101", "H -0.901 4.111 -0.768", "H 0.248 2.791 -1.126", "H -1.134 3.071 -2.228", "H 2.896 -2.606 2.364", "H 1.962 -2.825 1.142", "H -0.186 1.749 1.951", "H 1.123 1.888 2.781", "H 0.155 -0.455 2.772", "H 0.666 -1.926 2.641"], "saddle 1": ["O 1.566 -1.739 0.654", "Ge 0.491 -1.286 2.080", "O 1.285 -2.226 3.424", "O -1.039 -2.221 1.886", "Ge 0.525 1.035 2.817", "O -0.793 -0.370 -0.029", "O -1.461 0.890 0.094", "C -0.861 1.895 -0.524", "C -1.590 3.191 -0.344", "O 0.186 1.783 -1.160", "O 0.938 -1.592 -3.296", "O 1.844 -0.205 -1.357", "O -1.544 -1.456 -2.308", "H 2.389 -2.159 0.954", "H 1.211 -3.185 3.296", "H -1.495 -1.769 1.147", "H 1.121 1.899 1.700", "H -0.914 1.459 3.139", "H 1.402 1.093 4.078", "H -1.300 -1.010 -1.436", "H -0.960 3.854 0.270", "H -2.561 3.051 0.146", "H -1.724 3.665 -1.328", "H 1.536 -0.754 -2.176", "H 1.008 -1.149 -4.156", "H 1.144 0.521 -1.230", "H 1.758 -0.824 -0.536", "H -0.030 -1.558 -3.048", "H -2.132 -0.832 -2.760"], "intermediate 1": ["O 0.487 -0.100 1.034", "Ge -0.007 1.232 -0.155", "O -0.846 2.253 1.204", "O 1.325 2.459 -0.316", "Ge -2.024 0.982 -1.518", "O 0.853 0.115 -1.686", "O 2.289 0.146 -1.845", "C 2.946 -0.800 -1.162", "C 4.412 -0.786 -1.473", "O 2.401 -1.572 -0.388", "O -2.787 0.972 2.468", "O -1.520 -1.205 2.086", "O -2.731 -2.541 0.204", "H 1.062 -0.748 0.571", "H -2.082 1.539 2.029", "H 1.987 2.164 -0.962", "H -1.971 1.982 -2.687", "H -3.260 1.270 -0.648", "H -2.120 -0.447 -2.083", "H -2.669 -2.047 -0.631", "H 4.665 -1.732 -1.976", "H 4.690 0.058 -2.116", "H 4.972 -0.745 -0.526", "H -0.655 -0.800 1.659", "H -2.815 1.251 3.396", "H -1.989 -1.735 1.359", "H -0.205 2.607 1.841", "H -2.105 -0.380 2.301", "H -2.302 -3.392 0.021"], "saddle 2": ["O 0.327 0.317 1.767", "Ge -0.386 1.217 0.315", "O -1.731 1.868 1.429", "O 0.604 2.695 0.060", "Ge -1.920 0.572 -1.651", "O 0.414 0.026 -0.967", "O 2.002 -0.572 -0.958", "C 2.893 0.340 -1.247", "C 4.289 -0.229 -1.372", "O 2.659 1.538 -1.420", "O -3.294 -0.320 1.944", "O -1.164 -1.730 2.101", "O -0.445 -2.556 -0.225", "H 1.187 -0.061 1.521", "H -2.818 0.542 1.810", "H 1.346 2.433 -0.531", "H -1.392 0.985 -3.035", "H -3.141 1.464 -1.310", "H -2.370 -0.896 -1.648", "H -0.123 -1.684 -0.559", "H 4.567 -0.204 -2.438", "H 4.987 0.418 -0.821", "H 4.355 -1.261 -1.006", "H -0.518 -0.925 2.093", "H -3.778 -0.228 2.780", "H -0.980 -2.158 1.186", "H -2.307 2.480 0.943", "H -2.088 -1.277 2.060", "H -1.173 -2.795 -0.820"], "the products' complex": ["O 3.245 -0.644 2.141", "Ge 1.655 -0.221 1.474", "O 0.485 -1.437 2.033", "O 1.372 1.397 2.118", "Ge 1.784 -1.477 -1.540", "O 1.666 -0.134 -0.296", "O -1.775 -0.518 0.701", "C -1.966 -0.833 -0.481", "C -2.172 -2.255 -0.907", "O -1.977 0.038 -1.458", "O 1.337 2.324 -1.435", "O -1.332 2.464 -0.911", "O -1.277 1.927 1.796", "H 3.588 -1.483 1.794", "H -0.394 -1.275 1.621", "H 0.415 1.652 2.054", "H 1.396 -2.783 -0.836", "H 3.242 -1.475 -2.021", "H 0.796 -1.062 -2.634", "H -1.557 1.039 1.463", "H -1.203 -2.643 -1.265", "H -2.504 -2.866 -0.059", "H -2.886 -2.316 -1.740", "H 1.517 1.457 -0.994", "H 1.865 2.971 -0.943", "H -0.361 2.493 -1.119", "H -1.737 1.000 -1.171", "H -1.373 2.530 0.067", "H -1.849 2.130 2.551"]}, "run_times": ["search by a learned potential (OrbMol-v2) plus a model of solvation (29 atoms): 903 s on 32 vCPUs (AMD EPYC).", "convergence of saddles, with the descents to their ends, by B3LYP-D4 in C-PCM water, in PySCF, 6 runs (29 atoms): 902 to 1,894 s each on 16 vCPUs (AMD EPYC, Intel Xeon).", "relaxation of the lowest candidates by B3LYP-D4 in C-PCM water, in PySCF, 3 runs (29 atoms): 557 to 729 s each on 16 vCPUs (AMD EPYC, Intel Xeon).", "vibrations by B3LYP-D4 in C-PCM water, in PySCF, 5 runs (29 atoms): 708 to 1,690 s each on 32 vCPUs (AMD EPYC, Intel Xeon).", "search by a learned potential (OrbMol-v2) plus a model of solvation, 3 runs (11 to 18 atoms): 94 to 634 s each on 16 vCPUs (AMD EPYC).", "relaxation of the lowest candidates by B3LYP-D4 in C-PCM water, in PySCF, 5 runs (8 to 18 atoms): 30 to 258 s each on 4 vCPUs (AMD EPYC).", "vibrations by B3LYP-D4 in C-PCM water, in PySCF, 3 runs (8 to 11 atoms): 50 to 210 s each on 4 vCPUs (AMD EPYC).", "vibrations by B3LYP-D4 in C-PCM water, in PySCF, 2 runs (12 to 18 atoms): 163 to 214 s each on 16 vCPUs (AMD EPYC).", "search by a learned potential (OrbMol-v2) plus a model of solvation, 2 runs (8 to 9 atoms): 22 to 279 s each on 4 vCPUs (AMD EPYC).", "def2-TZVPD single points in PySCF, in four functionals in SMD water, and in ωB97M-V also in C-PCM and a vacuum, 5 runs (29 atoms): 750 to 874 s each on 8 vCPUs (AMD EPYC, Intel Xeon).", "def2-TZVPD single points in PySCF, in four functionals in SMD water, and in ωB97M-V also in C-PCM and a vacuum, 5 runs (8 to 18 atoms): 44 to 325 s each on 4 vCPUs (AMD EPYC)."]}